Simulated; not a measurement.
{"formula": "YZrSi", "space_group": "P4/nmm", "property": "a calculation that gave no result", "of": {"calculation": "the spins' linear response", "settings": {"transition": "Curie", "functional": "r2SCAN"}}, "method": {"name": "the spins' linear response, for the crystal as relaxed in r²SCAN", "program": "dft"}, "caution": "The crystal's structure or ground state is in some doubt; see the notes after the results.", "structure": {"origin_choice": 2, "cell": {"a": 4.183, "c": 7.839}, "sites": [["Y", "2c", 0.25, 0.25, 0.3488], ["Zr", "2a", 0.75, 0.25, 0], ["Si", "2c", 0.25, 0.25, 0.7436]], "relaxed_in": "r²SCAN", "starting_structure": "a calculated one from the Alexandria database"}, "ground_state": {"method": "r²SCAN", "program": "dft", "energy_above_hull_meV_per_atom": 44, "magnetic_order": "ferrimagnetic", "kind_of_order_is_decided_in_this_method": false}, "notes_on_the_results": {"notes": ["The calculation in r²SCAN gave no ordering temperature. On the response's finer mesh some of its spins lose over half of their moment, which makes it another magnetic state, so there are no values.", "The remaining notes are on the crystal's structure and ground state.", "The magnetic order is undecided, since the lowest states are too close to rank with confidence. DFT often gives a metal weak moments that the real one lacks, so this one's may not be real."]}, "run_times": {"this_calculation": ["r²SCAN single point (6 atoms, 100 k-points, spin-polarised, light settings): 7 s on 4 vCPUs (AMD EPYC).", "r²SCAN single point with exchange couplings (6 atoms, 864 k-points, spin-polarised): 11 min on 16 vCPUs (AMD EPYC).", "Together these used 2.9 vCPU-hours."]}}